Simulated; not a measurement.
{"material": "amorphous SiO₂/largely crystalline HfO₂ with an oxide layer of 50% Lu and 50% Tl", "family": "dipole layers between amorphous silica and largely crystalline hafnia", "design": {"dopant": "Tl", "codopant": "Lu", "share": 50}, "added_cations_1e14_per_cm2": {"Lu": 3.63, "Tl": 3.63}, "method": "Learned potentials made this structure. NEP89 quenched the two films, and PET-MAD relaxed them, and then, with every mass set to 25 u, melted the middle of the stack at 5000 K, held it at 3200 K for 4.5 ps, cooled it to 1400 K in 9 ps and then to 100 K, and relaxed it. r²SCAN at 500 eV (PAW, Γ point, dipole correction) then relaxed it for up to 12 steps, towards 0.12 eV/Å. Atoms tagged 0 stayed where the potentials put them, and those tagged 2 moved as one body. The undoped stacks' and crystalline oxides' values were calculated beforehand in the DFT code, with the same PAW files. A threshold shift is the vacuum step of a blank, which is the same stack with a layer of HfO₂, less this stack's.", "check_against_measurements": "This method missed its check: for six elements, differences between mean shifts were 0.32 V off, where 0.25 was allowed and predicting no change gives 0.44. That supports a large change's direction, and not its size. The other quantities are unchecked. No measured shift was compared for Lu. No measured shift was compared for Tl.", "limits": "There is no silicon channel, gate metal or fixed charge, and the layer was put at the interface by hand. The potentials have no explicit long-range electrostatics. PET-MAD's energies favour large dipoles more than r²SCAN's do, so it probably exaggerates differences between layers. The slab's free faces can set its gap. The melt's height is fixed by an assumed volume for each oxide, which the added thickness mostly repeats.", "note": "This is one small glass. Its step scatters from glass to glass by 0.6 to 1.2 V, depending on the layer, so only the mean of many is a prediction. A state's shares are as the DFT code divides it among the atoms, and another division would give other shares.", "zero_of_the_shifts": "The blank only adds HfO₂ to HfO₂, which should shift nothing, yet its vacuum step lies 0.26 ± 0.05 V from that of the stack with no layer, for an unknown cause. So the zero of these shifts is unsure by about that much, and those from the blank were mostly more negative than the measured ones.", "threshold_shift_of_all_cells_V": {"mean": -0.734, "standard_error": 0.084, "cells": 125, "mean_from_the_stack_with_no_layer": -0.454}, "r2SCAN": {"vacuum_step_hafnia_less_silica_eV": -0.331, "slab_gap_eV": 3.59, "highest_filled_state_shares": {"Si": 0.03, "O": 0.61, "Hf": 0.0, "Tl": 0.35, "Lu": 0.0}, "lowest_empty_state_shares": {"Si": 0.01, "O": 0.35, "Hf": 0.09, "Tl": 0.54, "Lu": 0.01}, "threshold_shift_V": -0.936, "largest_force_left_eV_per_angstrom": 0.932, "dopants": {"Lu": {"effective_coordination_number": 5.22, "oxygen_bond_angstrom": 2.19, "share_of_its_oxygens_on_Si": 0.45, "share_of_its_oxygens_on_Hf": 0.65}, "Tl": {"effective_coordination_number": 4.12, "oxygen_bond_angstrom": 2.721, "share_of_its_oxygens_on_Si": 0.87, "share_of_its_oxygens_on_Hf": 0.2}}, "Si_O_Si_bridges": 43, "oxygens_on_one_Si": 10, "O_O_bonds": 0}, "structure_from_the_learned_potentials": {"cell_angstrom": [10.5, 10.5, 29.0], "elements": "Si O Si O O O O O O Si O O Si O O O Si O O O Si O O O Si O O O O O Si O Si Si Si Si Si Si O O O O O Si Si O O O Si O O Si O Si Si O O Si O Si O O O O Si O O O O O Si O O O O Hf O O O O Hf O O Hf O Hf Hf O O O O O Hf O Hf O Hf O Hf Hf Hf O Hf O Hf O Hf O Hf O O Hf O O Hf O Hf O O O O O O Hf Hf Hf Hf O O O O Hf O O O O O O O O O Hf O O Tl Lu Tl O O O O Tl O Lu Lu Tl O O O Lu", "tags": "1101011001111011100000001111101011110001110010010010100110011011100100011222211212221212111121121112121222112221121122111211122112222222111122121111111111111111", "positions_angstrom": [[1.925, 7.104, 15.875], [5.016, 6.013, 13.559], [9.562, 9.841, 6.68], [9.851, 1.049, 10.67], [8.583, 8.67, 6.072], [1.894, 4.283, 12.346], [3.312, 7.475, 15.039], [3.155, 3.699, 8.235], [9.185, 4.072, 5.975], [2.299, 6.762, 10.916], [1.669, 10.47, 9.878], [0.657, 9.751, 12.092], [8.22, 8.667, 9.616], [2.905, 9.26, 7.967], [2.8, 8.189, 10.324], [6.332, 4.626, 10.302], [2.952, 9.557, 9.505], [1.441, 1.63, 7.67], [7.373, 2.01, 6.154], [2.531, 6.176, 7.685], [7.741, 3.559, 6.606], [5.068, 5.57, 7.964], [2.299, 7.861, 5.744], [6.284, 1.317, 8.426], [1.643, 0.308, 12.957], [1.379, 3.034, 9.969], [1.725, 1.682, 12.145], [8.472, 7.422, 10.643], [8.709, 1.303, 13.112], [8.574, 0.166, 7.696], [4.84, 10.241, 12.882], [7.752, 3.458, 8.261], [4.003, 7.249, 13.521], [7.707, 3.97, 9.841], [9.573, 6.214, 11.007], [9.043, 1.998, 11.73], [7.122, 0.737, 7.169], [2.515, 6.272, 6.067], [0.587, 4.054, 7.69], [3.205, 10.394, 12.977], [10.134, 3.227, 11.994], [3.25, 5.659, 10.088], [2.121, 0.061, 5.766], [1.067, 1.28, 6.101], [5.882, 0.311, 9.889], [4.037, 5.784, 5.59], [10.129, 0.573, 5.767], [9.769, 9.22, 9.67], [3.575, 5.255, 8.519], [0.416, 9.106, 7.191], [7.172, 9.819, 10.074], [7.108, 8.424, 6.77], [6.227, 9.49, 17.742], [5.492, 5.781, 6.404], [1.964, 9.177, 6.641], [7.87, 2.64, 10.813], [5.607, 0.4, 14.126], [1.657, 3.068, 8.407], [7.347, 8.009, 8.33], [1.218, 3.083, 11.56], [4.423, 10.212, 9.55], [6.373, 9.893, 6.611], [2.752, 6.917, 12.479], [0.688, 6.545, 10.665], [0.216, 10.217, 10.551], [0.985, 2.749, 5.392], [1.237, 5.369, 5.519], [9.016, 4.97, 10.111], [6.233, 7.219, 6.138], [6.572, 4.59, 6.078], [0.334, 4.105, 6.09], [5.524, 0.503, 11.539], [2.306, 3.999, 17.837], [2.347, 8.242, 21.787], [0.584, 3.309, 23.602], [4.096, 7.128, 22.074], [5.841, 5.722, 21.588], [0.607, 4.375, 19.662], [4.283, 2.284, 16.168], [7.6, 0.502, 23.539], [5.932, 0.134, 19.53], [4.092, 3.313, 23.601], [0.59, 0.5, 23.545], [4.089, 1.877, 22.076], [1.071, 6.024, 15.131], [0.596, 7.126, 22.081], [9.3, 5.314, 19.465], [7.587, 3.311, 23.598], [9.298, 3.68, 17.999], [0.536, 9.573, 19.824], [0.506, 1.643, 19.875], [4.018, 9.95, 16.349], [9.338, 4.461, 23.175], [2.404, 1.44, 17.987], [5.766, 5.525, 19.41], [2.334, 0.465, 21.59], [9.415, 0.193, 19.454], [4.225, 9.595, 19.602], [7.403, 2.876, 18.105], [2.337, 4.46, 23.176], [2.44, 0.159, 19.573], [5.839, 2.993, 21.78], [0.489, 8.155, 18.282], [4.088, 5.752, 23.542], [0.585, 1.875, 22.073], [4.102, 8.56, 23.602], [7.65, 8.096, 18.398], [0.981, 8.444, 16.107], [5.84, 4.462, 23.17], [7.595, 8.561, 23.6], [5.846, 8.245, 21.779], [5.505, 0.786, 16.086], [6.006, 6.875, 17.865], [9.338, 5.721, 21.595], [2.369, 5.5, 19.362], [9.296, 6.754, 18.027], [9.348, 9.713, 23.171], [9.349, 8.243, 21.787], [5.777, 4.086, 17.807], [0.735, 6.888, 19.856], [7.771, 1.602, 19.707], [0.6, 8.558, 23.608], [4.029, 6.857, 19.79], [4.029, 2.851, 18.166], [0.666, 2.82, 18.197], [7.591, 1.877, 22.069], [5.848, 9.71, 23.171], [7.553, 6.856, 19.982], [2.213, 9.278, 18.101], [5.843, 0.468, 21.588], [7.586, 5.754, 23.547], [7.595, 7.128, 22.075], [4.092, 0.502, 23.544], [2.337, 2.989, 21.79], [9.344, 0.468, 21.584], [2.332, 5.717, 21.592], [7.489, 1.792, 16.318], [4.012, 1.634, 19.97], [7.501, 4.366, 19.638], [9.301, 9.297, 17.926], [0.59, 5.75, 23.552], [2.347, 9.711, 23.176], [10.009, 3.422, 15.021], [9.338, 2.995, 21.782], [5.795, 6.863, 10.725], [1.963, 0.042, 16.32], [6.487, 5.275, 15.344], [10.436, 1.182, 17.175], [7.671, 9.539, 19.873], [4.872, 8.584, 13.018], [0.989, 0.449, 14.424], [9.615, 8.343, 13.99], [9.506, 6.076, 12.61], [0.285, 4.764, 13.724], [9.352, 1.585, 15.171], [4.767, 3.745, 12.229], [5.716, 1.533, 18.136], [2.294, 6.762, 17.492], [4.061, 4.352, 19.641], [4.251, 8.319, 17.869]]}, "structure_after_r2SCAN": {"cell_angstrom": [10.5, 10.5, 29.0], "elements": "Si O Si O O O O O O Si O O Si O O O Si O O O Si O O O Si O O O O O Si O Si Si Si Si Si Si O O O O O Si Si O O O Si O O Si O Si Si O O Si O Si O O O O Si O O O O O Si O O O O Hf O O O O Hf O O Hf O Hf Hf O O O O O Hf O Hf O Hf O Hf Hf Hf O Hf O Hf O Hf O Hf O O Hf O O Hf O Hf O O O O O O Hf Hf Hf Hf O O O O Hf O O O O O O O O O Hf O O Tl Lu Tl O O O O Tl O Lu Lu Tl O O O Lu", "tags": "1101011001111011100000001111101011110001110010010010100110011011100100011222211212221212111121121112121222112221121122111211122112222222111122121111111111111111", "positions_angstrom": [[2.104, 7.588, 15.475], [5.283, 6.294, 13.269], [9.562, 9.841, 6.68], [9.969, 1.089, 10.681], [8.583, 8.67, 6.072], [2.027, 4.342, 12.337], [3.554, 7.714, 14.748], [3.155, 3.699, 8.235], [9.185, 4.072, 5.975], [2.314, 6.736, 10.887], [1.742, 10.498, 9.817], [0.844, 9.826, 12.054], [8.236, 8.676, 9.642], [2.905, 9.26, 7.967], [2.718, 8.162, 10.256], [6.391, 4.611, 10.311], [2.999, 9.526, 9.493], [1.441, 1.63, 7.67], [7.373, 2.01, 6.154], [2.531, 6.176, 7.685], [7.741, 3.559, 6.606], [5.068, 5.57, 7.964], [2.299, 7.861, 5.744], [6.284, 1.317, 8.426], [1.762, 0.489, 12.823], [1.282, 3.194, 9.942], [1.996, 1.738, 11.858], [8.513, 7.422, 10.655], [8.765, 1.36, 13.1], [8.574, 0.166, 7.696], [4.94, 10.467, 12.726], [7.752, 3.458, 8.261], [4.181, 7.445, 13.256], [7.766, 3.985, 9.833], [9.592, 6.192, 11.03], [9.152, 2.03, 11.732], [7.122, 0.737, 7.169], [2.515, 6.272, 6.067], [0.587, 4.054, 7.69], [3.334, 10.688, 13.209], [10.301, 3.19, 12.145], [3.263, 5.64, 10.075], [2.121, 0.061, 5.766], [1.067, 1.28, 6.101], [5.9, 0.323, 9.821], [4.037, 5.784, 5.59], [10.129, 0.573, 5.767], [9.792, 9.252, 9.703], [3.575, 5.255, 8.519], [0.416, 9.106, 7.191], [7.201, 9.849, 10.106], [7.108, 8.424, 6.77], [6.562, 10.172, 17.163], [5.492, 5.781, 6.404], [1.964, 9.177, 6.641], [8.012, 2.688, 10.808], [5.976, 0.572, 13.776], [1.657, 3.068, 8.407], [7.347, 8.009, 8.33], [1.339, 3.158, 11.531], [4.547, 9.98, 9.526], [6.373, 9.893, 6.611], [2.863, 6.954, 12.397], [0.704, 6.523, 10.695], [0.303, 10.242, 10.523], [0.985, 2.749, 5.392], [1.237, 5.369, 5.519], [9.07, 4.986, 10.069], [6.233, 7.219, 6.138], [6.572, 4.59, 6.078], [0.334, 4.105, 6.09], [5.419, 0.792, 11.339], [2.514, 4.646, 17.235], [2.519, 8.903, 21.206], [0.756, 3.969, 23.021], [4.268, 7.789, 21.492], [6.013, 6.382, 21.007], [0.741, 5.008, 18.985], [4.287, 2.382, 15.632], [7.772, 1.162, 22.958], [6.176, 0.737, 18.997], [4.264, 3.973, 23.019], [0.762, 1.16, 22.963], [4.261, 2.538, 21.494], [1.108, 6.526, 14.846], [0.768, 7.786, 21.499], [9.439, 5.993, 18.886], [7.759, 3.972, 23.017], [9.342, 4.502, 17.4], [0.729, 10.211, 19.247], [0.74, 2.318, 19.331], [4.461, 10.199, 15.783], [9.51, 5.122, 22.594], [2.365, 2.089, 17.322], [5.922, 6.122, 18.844], [2.506, 1.126, 21.009], [9.607, 0.879, 18.89], [4.429, 10.309, 19.009], [7.563, 3.5, 17.598], [2.51, 5.121, 22.594], [2.532, 0.878, 18.978], [6.011, 3.654, 21.199], [0.714, 8.826, 17.745], [4.26, 6.413, 22.96], [0.758, 2.536, 21.492], [4.274, 9.221, 23.021], [7.886, 8.717, 17.832], [1.291, 9.004, 15.532], [6.013, 5.123, 22.588], [7.767, 9.222, 23.018], [6.018, 8.906, 21.197], [5.877, 1.161, 15.679], [6.218, 7.492, 17.309], [9.511, 6.382, 21.013], [2.521, 6.072, 18.834], [9.495, 7.389, 17.407], [9.521, 10.374, 22.59], [9.521, 8.904, 21.205], [5.914, 4.659, 17.165], [0.866, 7.519, 19.301], [7.889, 2.24, 19.224], [0.772, 9.219, 23.026], [4.219, 7.478, 19.261], [4.139, 3.419, 17.564], [0.718, 3.555, 17.461], [7.763, 2.538, 21.488], [6.02, 10.371, 22.589], [7.771, 7.473, 19.396], [2.432, 9.969, 17.499], [6.015, 1.129, 21.007], [7.759, 6.414, 22.966], [7.767, 7.789, 21.493], [4.264, 1.162, 22.962], [2.509, 3.65, 21.209], [9.516, 1.129, 21.002], [2.504, 6.378, 21.011], [7.633, 2.459, 15.75], [4.04, 2.35, 19.338], [7.609, 4.986, 19.1], [9.516, 9.888, 17.317], [0.762, 6.411, 22.971], [2.519, 10.371, 22.594], [10.909, 3.504, 15.33], [9.51, 3.656, 21.2], [5.816, 6.861, 10.576], [2.658, 0.685, 15.686], [6.92, 6.047, 15.041], [9.978, 1.846, 17.19], [7.884, 10.132, 19.318], [4.882, 8.827, 12.641], [1.045, 0.87, 14.192], [9.77, 8.461, 14.061], [9.537, 5.962, 12.614], [0.53, 4.911, 13.756], [9.62, 1.843, 15.034], [5.005, 3.772, 12.354], [5.893, 2.147, 17.622], [2.448, 7.372, 17.089], [4.245, 4.966, 19.041], [4.433, 8.856, 17.444]]}, "run_times": ["melt and quench of 2 cells with the learned potential PET-MAD, 64 runs (160 atoms): 1,968 to 5,215 s each on 4 vCPUs (AMD EPYC, Intel Xeon).", "r²SCAN relaxation, 125 runs (160 atoms): 128 to 1,288 s each on 16 vCPUs (AMD EPYC, Intel Xeon).", "HSE06 single point, 4 runs (160 atoms): 514 to 918 s each on 16 vCPUs (AMD EPYC, Intel Xeon)."]}